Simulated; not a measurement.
{"formula": "Rb2CrCl4", "space_group": "I4/mmm", "property": "relaxed structure and formation energy", "method": {"name": "r²SCAN+U+rVV10 (U = 1 eV on Cr)", "program": "dft", "known_error": "On oxides and halides with a U in our tests, it missed measured formation enthalpies by 0.03 eV per atom and volumes by 2% on average. Its competing phases and elements may have used one too. Put on one zero, their energies agreed within 0.13 meV per atom in nine of ten, but about one magnetic run in fifty ended in another state."}, "notes": ["A learned potential took the relaxation's first steps, and DFT finished it. No distortion of lower symmetry was looked for, except any that an order of spins or orbitals brings, so the crystal may be unstable against one.", "The hull is built from a list of measured and predicted phases of these elements, in the same method. Most of those were relaxed by a learned potential and then loosely by DFT, which in a few left the potential's cell as it was.", "The energies of the metals with a U, and of O₂, F₂ and Cl₂, each have a shift that is fitted to measured formation enthalpies.", "The states at the Fermi level are averaged over about 0.1 eV.", "A label such as Cl1 counts that element's sites, in the structure's order.", "The formation energy is relative to bcc Rb, Cr's fitted energy and Cl₂'s fitted energy.", "The relaxed crystal is itself among the listed phases, one from the Materials Project.", "r²SCAN+U+rVV10 can choose the wrong magnetic order, or give one to a crystal that really has none."], "caution": "Some of these results are doubtful; see the notes after them.", "structure": {"cell": {"a": 5.009, "c": 15.768}, "sites": [["Rb", "4e", 0, 0, 0.36], ["Cr", "2a", 0, 0, 0], ["Cl", "4c", 0, 0.5, 0], ["Cl", "4e", 0, 0, 0.1547]], "relaxed_in": "r²SCAN+U+rVV10 (U = 1 eV on Cr)", "before_relaxation": {"source": "a calculated one from the Materials Project", "space_group": "I4/mmm", "cell": {"a": 5.03, "c": 15.967}, "sites": [["Rb", "4e", 0, 0, 0.3597], ["Cr", "2a", 0, 0, 0], ["Cl", "4c", 0, 0.5, 0], ["Cl", "4e", 0, 0, 0.1532]]}}, "values": {"formation_energy_eV_per_atom": -1.896, "energy_above_hull_meV_per_atom": 11, "band_gap_eV": 0.0, "states_at_fermi_level_per_eV_per_atom": 0.1, "unenhanced_sommerfeld_coefficient_mJ_per_K2_per_mol_of_atoms": 0.24, "density_g_per_cm3": 3.06, "volume_Å3_per_atom": 28.26, "magnetic_order": "ferromagnetic", "kind_of_order_is_decided_in_this_method": false, "net_moment_μB_per_formula_unit": 4.0, "dimensions_of_bonding": 3, "is_polar": false, "nearest_neighbours_Å": {"Cr–Cl": 2.44, "Rb–Cl": 3.24}, "neighbours": {"Rb": "9 Cl (1 at 3.24, 4 at 3.34 and 4 at 3.55 Å)", "Cr": "6 Cl (2 at 2.44 and 4 at 2.50 Å) [CrCl₆ octahedron]", "Cl1": "2 Cr at 2.50 Å (180° apart) and 4 Rb at 3.34 Å", "Cl2": "1 Cr at 2.44 Å and 5 Rb (1 at 3.24 and 4 at 3.55 Å)"}, "lowest_mixture_of_other_formulas": [{"formula": "Rb4Cr3Cl10", "space_group": "I4/mmm", "share_of_atoms": 0.809, "formation_energy_eV_per_atom": -1.813, "structure_is_from": "Alexandria"}, {"formula": "RbCl", "space_group": "Pm-3m", "share_of_atoms": 0.191, "formation_energy_eV_per_atom": -2.226, "structure_is_from": "the Materials Project"}], "energy_above_that_mixture_meV_per_atom": -4}, "measured": ["Measured on Rb2CrCl4 (phase not stated): density 2.91 g/cm³.", "Measured: volume 29.78 Å³/atom (diffraction)."], "notes_on_the_results": {"notes": ["The crystal lies 11 meV per atom above another structure of this formula, one from the Materials Project in space group Cmce. That structure has a formation energy of −1.907 eV per atom and 28.9 Å³ per atom, and is listed with 14 atoms in its primitive cell. On its own mesh of k-points, that structure's gap is 1.3 eV in r²SCAN+U+rVV10 (a full calculation may find another magnetic order, and a gap that differs by about 1 eV).", "The RbCl in the mixture lies 5 meV per atom below its usual form, which is in space group Fm-3m (COD 9009736).", "The magnetic order is undecided, since the lowest states are too close to rank with confidence.", "The Cr ions lie on a symmetry axis and, by a rough count from the net moment, may have their d level partly filled, and no run started from a Jahn–Teller distortion that alternates from ion to ion. So r²SCAN+U+rVV10 could have missed a gap that needs such a distortion, or an order of the orbitals or charges.", "Occupations of the d shells' natural orbitals, out of 1 for each spin, with U = 1 eV on Cr: Cr, majority 0.99 × 3, 0.83, 0.45 and minority 0.14, 0.11, 0.05 × 2, 0.04.", "The electrons with a U may settle in several states, and this is the lowest that a search found in this cell.", "Its electrons could fill whole bands, but these overlap the next by at least 1.13 eV.", "The crystal comes out as a metal with its U, which suits insulators: a U favours moments, and an order of charges or orbitals that would open a gap can be missed."]}, "run_times": {"relaxation_and_ground_state": ["r²SCAN+U+rVV10 single point, 8 runs (7 atoms, spin-polarised): from 7 s (32 k-points, light settings) to 13 s (256 k-points, light settings) on 4 vCPUs (AMD EPYC), summing to 77 s.", "r²SCAN+U+rVV10 single point, 7 runs (spin-polarised): from 7 s (14 atoms, 100 k-points, light settings) to 34 s (28 atoms, 128 k-points, light settings) on 16 vCPUs (AMD EPYC), summing to 93 s.", "r²SCAN+U+rVV10 search for the lowest filling of the orbitals, 2 runs (7 atoms, 16 k-points, spin-polarised, light settings): 9 to 10 s each on 4 vCPUs (AMD EPYC).", "r²SCAN+U+rVV10 relaxation, 3 runs (spin-polarised): from 13 s (7 atoms, 512 k-points, 5 steps) to 18 s (14 atoms, 256 k-points, 5 steps) on 16 vCPUs (AMD EPYC), summing to 47 s.", "r²SCAN+U+rVV10 single point with band energies, 2 runs (7 atoms, 512 k-points, spin-polarised): 7 s (bands at 14 k-points) and 17 s (bands at 127 k-points) on 16 vCPUs (AMD EPYC).", "Together these used 50 vCPU-minutes."]}}